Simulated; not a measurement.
{"formula": "ScGaSi", "space_group": "C2/m", "property": "relaxed structure and formation energy", "method": {"name": "r²SCAN", "program": "dft", "known_error": "On alloys and other crystals with few anions or none in our tests, it missed measured formation enthalpies by 0.05 eV per atom and volumes by 1.5% on average. Its competing phases and elements may have used any of our builds. Put on one zero, their energies agreed within 0.13 meV per atom in nine of ten, but about one magnetic run in fifty ended in another state."}, "notes": ["A learned potential took the relaxation's first steps, and DFT finished it. No distortion of lower symmetry was looked for, except any that an order of spins or orbitals brings, so the crystal may be unstable against one.", "The hull is built from a list of measured and predicted phases of these elements, in the same method. Most of those were relaxed by a learned potential and then loosely by DFT, which in a few left the potential's cell as it was.", "In our tests the cohesive energies of 22 transition metals missed by 0.4 eV per atom on average, and a compound carries its elements' errors in proportion.", "The states at the Fermi level are averaged over about 0.1 eV.", "The formation energy is relative to hcp Sc (ferromagnetic in r²SCAN, unlike the real metal; the moments lower that metal by about 40 meV per Sc atom), α-Ga and diamond Si.", "Our list of phases has no other structure of this formula, so none was compared."], "values": {"formation_energy_eV_per_atom": -0.567, "energy_above_hull_meV_per_atom": 47, "cohesive_energy_eV_per_atom": 4.41, "band_gap_eV": 0.0, "states_at_fermi_level_per_eV_per_atom": 0.28, "unenhanced_sommerfeld_coefficient_mJ_per_K2_per_mol_of_atoms": 0.65, "density_g_per_cm3": 4.67, "volume_Å3_per_atom": 16.93, "magnetic_order": "none", "dimensions_of_bonding": 3, "is_polar": false, "nearest_neighbours_Å": {"Si–Si": 2.43, "Ga–Si": 2.53, "Sc–Si": 2.78}, "neighbours": {"Sc": "5 Si (2 at 2.78, 1 at 2.89 and 2 at 2.93 Å), 5 Ga (2 at 2.90, 1 at 2.98 and 2 at 2.99 Å) and 4 Sc (1 at 3.33, 2 at 3.45 and 1 at 3.54 Å) [1 more Ga at 3.49 Å]", "Ga": "3 Si (2 at 2.53 and 1 at 2.58 Å), 1 Ga at 2.57 Å and 5 Sc (2 at 2.90, 1 at 2.98 and 2 at 2.99 Å)", "Si": "1 Si at 2.43 Å, 3 Ga (2 at 2.53 and 1 at 2.58 Å) and 5 Sc (2 at 2.78, 1 at 2.89 and 2 at 2.93 Å)"}, "lowest_mixture_of_other_formulas": [{"formula": "ScGa3", "space_group": "Pm-3m", "share_of_atoms": 0.444, "formation_energy_eV_per_atom": -0.513, "structure_is_from": "the Materials Project"}, {"formula": "ScSi", "space_group": "Cmcm", "share_of_atoms": 0.444, "formation_energy_eV_per_atom": -0.87, "structure_is_from": "the Materials Project"}, {"formula": "Si", "share_of_atoms": 0.111}], "energy_above_that_mixture_meV_per_atom": 47}, "structure": {"cell": {"a": 10.093, "b": 3.946, "c": 6.466, "beta": 127.92}, "sites": [["Sc", "4i", 0.0726, 0, 0.3281], ["Ga", "4i", 0.3447, 0, 0.9058], ["Si", "4i", 0.3519, 0, 0.3113]], "relaxed_in": "r²SCAN", "before_relaxation": {"source": "a calculated one from the Alexandria database", "space_group": "C2/m", "cell": {"a": 10.122, "b": 3.954, "c": 6.497, "beta": 127.37}, "sites": [["Sc", "4i", 0.0729, 0, 0.3293], ["Ga", "4i", 0.3446, 0, 0.9077], ["Si", "4i", 0.353, 0, 0.3147]]}}, "notes_on_the_results": {"notes": ["No lower state came from starting with parallel spins.", "Its electrons could fill whole bands, but these overlap the next by at least 0.87 eV."]}, "run_times": {"relaxation_and_ground_state": ["The learned potential PET-MAD, first guess at the structure, which DFT may not use (6 atoms): 13 s on 4 vCPUs (AMD EPYC).", "r²SCAN single point, 5 runs (6 atoms): from 7 s (96 k-points, spin-polarised) to 18 s (980 k-points) on 4 vCPUs (AMD EPYC), summing to 61 s.", "r²SCAN relaxation, 2 runs (6 atoms): 11 s (360 k-points, 6 steps) and 11 s (980 k-points, 3 steps) on 16 vCPUs (AMD EPYC).", "r²SCAN single point with band energies (6 atoms, 450 k-points, bands at 596 k-points): 8 s on 16 vCPUs (AMD EPYC).", "Together these used 13 vCPU-minutes."]}}